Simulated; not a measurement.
{"formula": "Mg2CoH4", "space_group": "Cmcm", "property": "magnetic ground state among collinear orders", "method": {"name": "r²SCAN", "program": "dft", "known_error": "On insulators without a U in our tests, it told rightly whether a magnet has a net moment or is an antiferromagnet in 124 of 135, missed measured ordered moments by 0.4 μB on average, and gave an order to 9 of 22 that really have none. Its competing phases and elements may have used any of our builds. Put on one zero, their energies agreed within 0.13 meV per atom in nine of ten, but about one magnetic run in fifty ended in another state."}, "notes": ["The moments are spins alone, and a site's is that within a sphere whose radius is about 0.4 of its atom's shortest bond.", "r²SCAN puts the magnetic metals Cr, Fe and Co too low in energy beside many of their compounds, so this crystal's energy above the hull may be too high."], "caution": "Some of these results are doubtful; see the notes after them.", "structure": {"cell": {"a": 6.652, "b": 8.179, "c": 4.723}, "sites": [["Mg", "8g", 0.2139, 0.139, 0.25], ["Co", "4c", 0, 0.8584, 0.25], ["H", "8f", 0, 0.2767, 0.5112], ["H", "8g", 0.2319, 0.8933, 0.25]], "relaxed_in": "r²SCAN", "starting_structure": "a calculated one, made by putting other elements into a structure from the Materials Project or the Crystallography Open Database and relaxing it with the learned potential PET-OMat"}, "values": {"magnetic_order": "antiferromagnetic", "kind_of_order_is_decided_in_this_method": true, "net_moment_μB_per_formula_unit": 0.0, "site_moments_μB": {"Co": [0.86, -0.86]}, "list_of_orders": [{"order": "the ground state's order (spins opposed in none of the Co–Co pairs at 3.32 Å, all at 4.45 Å and none at 6.64 Å)", "energy_meV_per_magnetic_atom": -11.6}, {"order": "spins opposed in none of the Co–Co pairs at 3.32 Å, half at 4.45 Å and none at 6.64 Å", "energy_meV_per_magnetic_atom": -7.4}, {"order": "spins opposed in none of the Co–Co pairs at 3.32 Å, half at 4.45 Å and all at 6.64 Å", "energy_meV_per_magnetic_atom": -5.7}, {"order": "parallel spins", "energy_meV_per_magnetic_atom": 0}]}, "ground_state": {"method": "r²SCAN", "program": "dft", "energy_above_hull_meV_per_atom": 37}, "notes_on_the_results": {"notes": ["By their coarse meshes of k-points, the list's energies can be several meV off.", "Spins are parallel out to 3.31 Å, and opposed in all of the Co–Co pairs at 4.45 Å and in none at 4.72 Å. The spins form alternating (100) layers, 3.3 Å apart.", "This is the lowest state found from 12 collinear starts. The list's distances and energies, per Co, are from rougher runs with fewer k-points, on the structure relaxed from parallel spins. With the two compared states relaxed and with the full k-points, this state lies 10.4 meV per Co below parallel spins. The list leaves out further states, from +148 up.", "Without a U, the gap in r²SCAN of a compound with moments on an open d shell can be several times too narrow."]}}